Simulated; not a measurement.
{"formula": "ErPt2", "space_group": "Fd-3m", "property": "relaxed structure and ground state", "method": {"name": "r²SCAN+rVV10", "program": "our DFT code", "spin_orbit_shift_from": {"band gap": "r²SCAN+SOC in VASP"}, "in_general": "The crystal is relaxed with density functional theory in our DFT code, a plane-wave PAW code, using r²SCAN+rVV10, with spin. That is r²SCAN, a meta-GGA functional, with the nonlocal rVV10 term for dispersion forces. DFT starts from a learned potential's guess (PET-MAD or PET-OMat) where that lies near the starting structure, and from the starting structure too where the guess goes far. A few collinear magnetic orders are tried wherever a moment survives, and the relaxation keeps the starting symmetry unless such an order lowers it. All this is at 0 K, for perfectly ordered crystals, without zero-point energy, spin–orbit coupling or a Hubbard U.", "caveats": ["Holding 4f in the core leaves false steps in formation energy. Beyond La's own error against measurement, our sesquioxides in plain r²SCAN are bound too weakly by 0.4 eV for each Pr, 0.25 for Nd and 0.1 for Sm, and too strongly by up to 0.1 for Tb to Er and 0.2 for Tm.", "The steps are smaller in alloys. The energy above competing phases mostly cancels these steps. A frozen 4f shell overstates the lanthanides' contraction. In our r²SCAN tests against measured cells, insulators' volumes were typically 2% too large with Pr or Nd and 1 to 2% too small with Dy to Tm, against 0.5% too large with Y, La or Lu.", "Our PAW files hold the 4f electrons of Er in the core, as those of a trivalent ion, so its 4f moments and levels are left out unless a method treats that shell by name."]}, "notes": ["Er is calculated as trivalent, with its 4f electrons held in the core, so their moment and levels are left out. Its PAW file is pslibrary's, regenerated by Quantum ESPRESSO 7.5's atomic code with an added f projector that was set by agreement with VASP.", "Holding 4f in the core leaves false steps in formation energy. Beyond La's own error against measurement, our sesquioxides in plain r²SCAN are bound too weakly by 0.4 eV for each Pr, 0.25 for Nd and 0.1 for Sm, and too strongly by up to 0.1 for Tb to Er and 0.2 for Tm. Gd's and Lu's, with 4f in the valence, are 0.15 and 0.2 too weak on that scale. The steps are smaller in alloys. The energy above competing phases mostly cancels these steps. A frozen 4f shell overstates the lanthanides' contraction. In our r²SCAN tests against measured cells, insulators' volumes were typically 2% too large with Pr or Nd and 1 to 2% too small with Dy to Tm, against 0.5% too large with Y, La or Lu."], "values": {"volume_Å3_per_atom": 18.07, "density_g_per_cm3": 17.08, "band_gap_eV": 0.0, "band_gap_with_spin_orbit_eV": 0.0, "magnetic_order_without_4f_moments": "none"}, "structure": {"origin_choice": 2, "cell": {"a": 7.569}, "sites": [["Er", "8a", 0.125, 0.125, 0.125], ["Pt", "16d", 0.5, 0.5, 0.5]], "relaxed_in": "r²SCAN+rVV10", "starting_structure": "a measured one from the Crystallography Open Database", "before_relaxation": {"space_group": "Fd-3m", "origin_choice": 2, "cell": {"a": 7.575}, "sites": [["Er", "8a", 0.125, 0.125, 0.125], ["Pt", "16d", 0.5, 0.5, 0.5]]}}, "measured": ["Measured at an unlisted temperature: a = 7.575 Å (Transactions of the Metallurgical Society of AIME 236, 1509, 1966; COD 1524291). The relaxed volume is 0.2% smaller."], "notes_on_the_results": {"notes": ["Relaxed ErPt₂: space group Fd-3m, 6 atoms in the primitive cell, 18.07 Å³ per atom, 17.08 g/cm³", "Neighbours: Er has 12 Pt at 3.14 Å and 4 Er at 3.28 Å. Pt has 6 Pt at 2.68 Å and 6 Er at 3.14 Å [icosahedron].", "Formation energy: −1.206 eV per atom, from hcp Er (space group P6_3/mmc; taken without spin, though weak 5d moments would lower it by about 20 meV per atom) and fcc Pt (space group Fm-3m).", "Magnetism: no moments. No lower state came from starting with parallel or opposed spins. Er's 4f moment is left out, since its 4f electrons are held in the core.", "Band gap (r²SCAN+rVV10): none, so it is a metal. The density of states at the Fermi level, averaged over about 0.1 eV, is 0.52 per eV per atom.", "In VASP's r²SCAN it is a metal with spin–orbit coupling and without it. The coupling lowers the density of states at the Fermi level by 0.04 per eV per atom, which would take the value in our DFT code's r²SCAN+rVV10 to 0.48.", "In VASP's r²SCAN the coupling raises the formation energy by 0.029 eV per atom, which would take the value in our DFT code's r²SCAN+rVV10 to −1.177."]}, "run_times": {"this_calculation": ["Our DFT code, r²SCAN+rVV10 single point, 9 runs (6 atoms): from 4 s (7×7×7 k-mesh, light settings) to 8 s (7×7×7 k-mesh, spin-polarised, light settings) on 4 vCPUs (Intel Xeon), summing to 52 s.", "Our DFT code, r²SCAN+rVV10 single point, 3 runs (12 atoms, spin-polarised, light settings): from 9 s (256 k-points) to 23 s (216 k-points) on 16 vCPUs, summing to 49 s.", "Our DFT code, r²SCAN+rVV10 relaxation (6 atoms, 7×7×7 k-mesh, 5 steps): 8 s on 4 vCPUs (Intel Xeon).", "Our DFT code, r²SCAN+rVV10 single point with band energies (6 atoms, 432 k-points, bands at 72 k-points): 8 s on 4 vCPUs (Intel Xeon)."]}}